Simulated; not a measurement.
{"formula": "Sr2CaP2", "space_group": "Ibam", "property": "point defect", "of": {"defect": "Li on Ca's site"}, "method": {"name": "DD-RSH-CAM supercell at one k-point, with the atoms held where r²SCAN+rVV10 left them after a search in PBEsol, and corrected for its size", "program": "VASP 6.6.1, with our DFT code for the band gap and the permittivities, and pydefect 0.10.1 for the correction", "known_error": "Four deep acceptors' levels were 0.4 to 1.2 eV deeper than measured."}, "notes": ["Charges from +3 to −1 were calculated, in a supercell of 50 atoms whose images lie 11.9 Å apart. There, at one mean-value k-point, away from Γ, VASP relaxed 18 defect structures with PBEsol, and then, with r²SCAN+rVV10, the best at each charge that the defect held. A relaxation stops, often at its first step in the second functional, once it is predicted to gain under 4 meV more in the first or 8 meV in the second, and that gain is counted. One that runs out of steps may have up to 50 meV left. The size correction (after Kumagai and Oba) uses a static permittivity of 11 to 43 by axis.", "This Li has no valence electron left to give once the defect's charge is −1, so at +1 the further holes are on the host's atoms. Only the nearest neighbours are listed, so longer bonds may be left out.", "The remaining notes are on the crystal's structure and ground state.", "The gap in r²SCAN+rVV10 is typically 20 to 30% too narrow, by our tests."], "values": {"host_band_gap_eV": 2.24, "stable_charges": [1, -1], "transition_levels": [{"charges": "+1/-1", "above_valence_band_eV": 0.71, "below_conduction_band_eV": 1.53}]}, "structure": {"cell": {"a": 7.665, "b": 11.888, "c": 6.544}, "sites": [["Sr", "8j", 0.1401, 0.3535, 0], ["Ca", "4a", 0, 0, 0.25], ["P", "8j", 0.2471, 0.1105, 0]], "relaxed_in": "r²SCAN+rVV10", "starting_structure": "a calculated one from the Alexandria database"}, "ground_state": {"method": "r²SCAN+rVV10", "program": "our DFT code", "energy_above_hull_meV_per_atom": 49, "magnetic_order": "none"}, "notes_on_the_results": {"notes": ["VASP then ran DD-RSH-CAM on five of the defect's structures and on the perfect cell, with the atoms held. Those are the states that were stable in r²SCAN or might become so, and the hybrid hasn't tested any other charge. The valence-band top is the perfect cell's highest level, moved by r²SCAN's step from its k-point to the true top, and the gap of 2.2 eV is DD-RSH-CAM's by our DFT code. DD-RSH-CAM's share of exact exchange falls from 100% at short range to 15% at long range, which is the inverse of the crystal's electronic permittivity, and is half way between at 0.4 Å.", "As the Fermi level rises through the gap, the defect's charge goes from +1 to −1. (+1/−1) lies 0.71 eV above the valence-band top and 1.53 eV below the conduction-band bottom. It takes more than one electron at once (negative U), and there the charge 0 lies 0.34 eV higher.", "Counting from the valence-band top, the study from r²SCAN+rVV10's energies, in HSE06's gap of 2.0 eV, has (+1/−1) at 0.44 eV. That puts (+1/−1) 1.53 eV below HSE06's conduction-band bottom.", "At a charge of −1, it has 4 P at 2.80 to 2.82 Å and 2 Ca at 3.15 Å, where Ca had 4 P at 2.83 Å and 2 Ca at 3.27 Å. At a charge of +1, it has 4 P at 2.54 to 2.61 Å and 2 Ca at 3.07 Å, where Ca had 4 P at 2.83 Å and 2 Ca at 3.27 Å, and lies 0.5 Å off the site, and 2 P atoms have moved 0.9 to 1.0 Å towards the defect's site, and two P have formed a bond of 2.33 Å."]}, "run_times": {"this_property": ["Our DFT code, r²SCAN DFPT permittivity and Born charges with their ground state (10 atoms, 48 k-points, further k-points of its own for the field's response): 29 s on 16 vCPUs (Intel Xeon).", "Our DFT code, RPA@r²SCAN dielectric matrix at one q-point with its ground state (10 atoms, 3 k-points, 1,244 empty bands, 150 eV screening cutoff): 57 s on 16 vCPUs (Intel Xeon).", "Our DFT code, DD-RSH-CAM single point (10 atoms, 32 k-points): 50 s on 16 vCPUs (Intel Xeon).", "Our DFT code, DD-RSH-CAM's screened stand-in single point with band energies (10 atoms, 32 k-points, bands at 1 k-point): 59 s on 16 vCPUs (AMD EPYC).", "Our DFT code, r²SCAN single point, 2 runs (10 atoms): 6 s (32 k-points) and 10 s (144 k-points) on 4 vCPUs (AMD EPYC).", "Our DFT code, r²SCAN single point with band energies, 3 runs (10 atoms): from 7 s (32 k-points, bands at 4 k-points) to 14 s (32 k-points, bands at 63 k-points) on 4 vCPUs, summing to 33 s.", "Our DFT code, HSE06 single point with band energies (10 atoms, 32 k-points, bands at 1 k-point): 48 s on 16 vCPUs (Intel Xeon).", "Our DFT code, r²SCAN DFPT Γ-point phonons, permittivity and Born charges with their ground state (10 atoms, 48 k-points, further k-points of its own for the field's response): 56 s on 16 vCPUs (AMD EPYC).", "Our DFT code, r²SCAN DFPT Γ-point phonons with their ground state (10 atoms, 240 k-points): 97 s on 16 vCPUs (Intel Xeon).", "pydefect, finite-size charge corrections, 25 runs: 2 to 4 s each on 4 vCPUs, summing to 62 s.", "Its runs, timed or not, include those on the perfect crystal, and the semilocal search for the defect's structures."]}}